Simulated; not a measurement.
{"formula": "GeS2", "space_group": "I4_1/acd", "property": "dielectric response", "method": {"name": "r²SCAN perturbation theory for the field, and r²SCAN+rVV10 finite displacements for the vibrations, at 0 K", "program": "dft", "known_error": "In our tests against measurements, in r²SCAN, electronic permittivities of main-group and closed-shell compounds were typically 4% too high (65 crystals), and static ones under 20 were 4% off (85, mostly measured at room temperature)."}, "notes": ["The indices and the reflectance, at normal incidence, hold well below the gap and above the vibrations, and the polarisability is by Clausius and Mossotti's relation. A single permittivity is a mean over directions, and the single index and the reflectance follow from the mean electronic permittivity. The principal indices are listed lowest first, and the birefringence is their spread.", "Tensors have x along a and y in the plane of a and b, and a Born tensor is that of the atom at its site's listed position, with a row for each direction of the field. An element's sites are numbered in the structure's order.", "The listed frequencies are harmonic, at Γ and transverse, with each degenerate set given once. Stability away from Γ wasn't calculated.", "The remaining notes are on the crystal's structure and ground state.", "The gap in r²SCAN+rVV10 is typically 20 to 30% too narrow, by our tests."], "values": {"static_permittivity": 6.55, "electronic_permittivity": 5.05, "ionic_permittivity": 1.5, "refractive_index": 2.25, "principal_refractive_indices": [2.239, 2.239, 2.265], "birefringence": 0.026, "reflectance_below_the_gap": 0.148, "electronic_polarisability_Å3_per_formula_unit": 9.85, "static_permittivity_tensor": [[6.41, 0, 0], [0, 6.41, 0], [0, 0, 6.83]], "electronic_permittivity_tensor": [[5.01, 0, 0], [0, 5.01, 0], [0, 0, 5.13]], "born_charges_e": [{"site": "Ge", "mean": 2.62, "tensor": [[2.35, 0.42, 0.02], [-0.81, 2.76, 0.2], [-0.4, 0.34, 2.76]]}, {"site": "S1", "mean": -1.32, "tensor": [[-1.65, 0.86, 0], [0.41, -0.98, 0], [0, 0, -1.34]]}, {"site": "S2", "mean": -1.36, "tensor": [[-0.81, 0, 0], [0, -1.84, -1.01], [0, -1.04, -1.42]]}, {"site": "S3", "mean": -1.28, "tensor": [[-1.32, 0.2, -0.59], [-0.28, -1.15, -0.18], [-0.75, -0.09, -1.38]]}], "infrared_active_frequencies_cm-1": [60, 74, 85, 103, 105, 115, 127, 130, 136, 140, 160, 183, 194, 200, 344, 359, 360, 365, 373, 374, 376, 390, 399, 416, 424, 425], "permittivity_that_each_adds": [0.01, 0.01, 0.0, 0.0, 0.0, 0.0, 0.0, 0.01, 0.13, 0.15, 0.03, 0.01, 0.03, 0.05, 0.0, 0.0, 0.05, 0.0, 0.0, 0.38, 0.36, 0.16, 0.01, 0.04, 0.04, 0.0], "other_optical_frequencies_cm-1": [37, 43, 56, 73, 76, 76, 80, 81, 81, 85, 89, 99, 103, 107, 107, 108, 110, 111, 111, 115, 118, 118, 118, 120, 125, 128, 129, 134, 141, 144, 161, 165, 170, 183, 188, 188, 189, 190, 191, 195, 211, 212, 340, 342, 344, 350, 352, 355, 358, 358, 360, 364, 368, 370, 371, 371, 374, 374, 375, 378, 378, 380, 385, 390, 398, 404, 406, 409, 411, 411, 412, 417, 423, 425, 428, 429, 431, 434], "highest_polar_longitudinal_frequency_cm-1": 433}, "measured": ["Measured on GeS2 (amorphous): refractive index 2.2 (at 589 nm).", "Measured on GeS2 (amorphous): refractive index 2.1635 (at 532 nm)."], "structure": {"origin_choice": 2, "cell": {"a": 11.046, "c": 18.837}, "sites": [["Ge", "32g", 0.0943, 0.1247, 0.3109], ["S", "16d", 0, 0.25, 0.0137], ["S", "16e", 0.2125, 0, 0.25], ["S", "32g", 0.0307, 0.0136, 0.8759]], "relaxed_in": "r²SCAN+rVV10", "starting_structure": "a calculated one from the Materials Project"}, "ground_state": {"method": "r²SCAN+rVV10", "program": "dft", "energy_above_hull_meV_per_atom": 0, "magnetic_order": "none"}, "notes_on_the_results": {"notes": ["Of the 1.50 that the ions add to the mean permittivity, 0.38 comes from the vibration at 374 cm⁻¹ (kinetic energy 69% S and 31% Ge), 0.36 from that at 376 cm⁻¹ (71% S and 29% Ge) and 0.16 from that at 390 cm⁻¹ (71% S and 29% Ge). The lowest vibration that adds 0.1 or more is at 136 cm⁻¹ (55% Ge and 45% S), and adds 0.13. The polar vibrations' mean frequency, weighted by what each adds and taken over inverse squares, is 238 cm⁻¹. That leaves out those under 136 cm⁻¹, which together add only 0.03.", "The lowest optical vibration's kinetic energy is 53% S and 47% Ge, and the highest one's 69% S and 31% Ge.", "The structure's symmetry forbids piezoelectricity."]}, "run_times": {"this_property": ["r²SCAN+rVV10 finite-difference Γ-point phonons with their ground state (48 atoms, 16 k-points): 5.2 min on 16 vCPUs (AMD EPYC).", "r²SCAN DFPT permittivity and Born charges with their ground state (48 atoms, 16 k-points, further k-points of its own for the field's response): 49 s on 16 vCPUs (AMD EPYC).", "Together these used 97 vCPU-minutes."]}}